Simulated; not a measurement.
{"formula": "NbV5Mo2", "space_group": "I4/mmm", "property": "electric field gradients and quadrupole couplings", "method": {"name": "r²SCAN", "program": "dft", "known_error": "In our tests on 74 crystals, none a known magnet or with a U, 83 quadrupole couplings lay typically 10% from the measured ones, but small ones can be far off, and in four salts with nearly degenerate d orbitals Fe's Mössbauer splittings were mostly 1.6 to 3 times too large."}, "notes": ["The gradients are for atoms at rest. Vzz is the tensor's principal value of largest size. A coupling is the size of eQVzz/h, for the isotope's tabulated quadrupole moment Q (Stone, IAEA, INDC(NDS)-0833, 2021). A site's number counts its element's sites in the structure's order.", "The gradients are those of the magnetic state, whose order, uneven filling of the orbitals or slight distortion can give a site a gradient or an asymmetry that the structure's symmetry forbids. Where it makes a site's atoms differ, the largest is given. An NQR line leaves out the hyperfine field of that order, which would split it.", "The remaining notes are on the crystal's structure and ground state.", "r²SCAN can give a metal moments that are too large, or that the real one lacks, and can choose the wrong order."], "caution": "Some of these results are doubtful; see the notes after them.", "values": {"sites": {"Nb": {"Vzz_1e21_V_per_m2": 0.79, "asymmetry": 0.0, "Vzz_axis": "along c", "isotope": "93Nb", "quadrupole_coupling_size_MHz": 6.13, "highest_NQR_line_MHz": 1.02}, "V1": {"Vzz_1e21_V_per_m2": null}, "V2": {"Vzz_1e21_V_per_m2": -1.35, "asymmetry": 0.98, "isotope": "51V", "quadrupole_coupling_size_MHz": 1.7, "highest_NQR_line_MHz": 0.327}, "Mo": {"Vzz_1e21_V_per_m2": 0.75, "asymmetry": 0.54, "isotope": "95Mo", "quadrupole_coupling_size_MHz": 0.4, "highest_NQR_line_MHz": 0.114}}}, "structure": {"cell": {"a": 6.143, "c": 6.138}, "sites": [["Nb", "2a", 0, 0, 0], ["V", "2b", 0, 0, 0.5], ["V", "8f", 0.25, 0.25, 0.25], ["Mo", "4c", 0, 0.5, 0]], "relaxed_in": "r²SCAN", "starting_structure": "a calculated one from the Alexandria database"}, "ground_state": {"method": "r²SCAN", "program": "dft", "energy_above_hull_meV_per_atom": 63, "magnetic_order": "ferromagnetic"}, "notes_on_the_results": {"notes": ["In 10²¹ V/m², Vzz comes out as −0.18 (asymmetry 0.00) at V1. That isn't given as a value, since it changes much with the k-points.", "By Löwdin's projections, Nb's d orbitals hold 4.59 electrons, and dxy + dx²−y² − (dxz + dyz)/2 − dz² is 0.00, with z along the axis of Vzz. These counts move charge from anions to cations, so they compare only between sites with like neighbours, and to about 0.03 electron. A positive imbalance makes Vzz more positive, but uneven p orbitals, which aren't counted, often outweigh it.", "At V2 and Mo, a coarser mesh of k-points may change the gradient by up to a quarter, or by 0.04 × 10²¹ V/m² where it is small.", "Where the asymmetry is near 1, Vzz's sign and axis say little."]}, "run_times": {"this_property": ["r²SCAN single point with electric field gradients, 2 runs (8 atoms, spin-polarised): 34 s (12×12×12 k-mesh) and 70 s (16×16×16 k-mesh) on 16 vCPUs (AMD EPYC).", "r²SCAN single point (8 atoms, 768 k-points, spin-polarised): 43 s on 4 vCPUs (AMD EPYC).", "Together these used 31 vCPU-minutes."]}}